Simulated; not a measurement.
{"formula": "FrCrV2O7", "space_group": "P2/c", "property": "effective masses", "method": {"name": "r²SCAN+U without spin–orbit coupling or phonons, as the bare bands' conductivity masses, averaged over each edge's carriers at 300 K", "program": "The DFT code and BoltzTraP2 26.3.1"}, "notes": ["A carrier's mass is the harmonic mean over directions.", "The distance to the next band is the least at one k-point, among the states within 0.1 eV of the edge.", "A density-of-states mass is that of one band with both spins which would hold as many carriers.", "The moments are held in their order, which a real crystal may have lost at 300 K. Another order, even of nearly the same energy, can halve or double a heavy mass.", "Values are capped at 50 mₑ. A heavier mass is only rough, and the interpolation's noise can make it far too light.", "These masses can depend strongly on the U, and with the same U two codes differed by a quarter in one of our tests. Real carriers in such a crystal may hop as small polarons, which are left out.", "Coordinates of k are in the reciprocal axes of the conventional cell.", "The remaining notes are on the crystal's structure and ground state.", "Nearly all the compounds of Fr from which the hull is built are copies of like elements' compounds, so a missing competing phase is likelier than usual.", "In our tests on oxides, the gap in r²SCAN with a U missed measured ones by 0.5 eV on average, and was about as often too wide as too narrow.", "r²SCAN+U can choose the wrong magnetic order, or give one to a crystal that really has none."], "caution": "Some of these results are doubtful; see the notes after them.", "values": {"electron_mass_mₑ": 7.5, "electron_masses_by_direction_mₑ": {"along b": 4.2, "along c": 6.3, "normal to the bc plane": "over 50"}, "electron_density_of_states_mass_mₑ": 8.4, "effective_density_of_conduction_states_at_300_K_per_cm3": 6.1e+20, "conduction_bottom_at": "Γ", "distance_to_the_next_conduction_band_of_its_spin_eV": 0.0, "distance_to_the_conduction_bottom_of_the_other_spin_eV": 0.0, "hole_mass_mₑ": 13, "hole_masses_by_direction_mₑ": {"along c": 8.1, "along b": 9.3, "normal to the bc plane": "over 50"}, "hole_density_of_states_mass_mₑ": 14, "effective_density_of_valence_states_at_300_K_per_cm3": 1.4e+21, "valence_top_at": "zone-boundary point k = (0, 0.5, 0.5)", "distance_to_the_next_valence_band_of_its_spin_eV": 0.0, "distance_to_the_valence_top_of_the_other_spin_eV": 1.07}, "structure": {"cell": {"a": 9.052, "b": 4.899, "c": 6.906, "beta": 100.12}, "sites": [["Fr", "2e", 0, 0.3723, 0.25], ["Cr", "2b", 0.5, 0.5, 0], ["V", "4g", 0.3446, 0.0041, 0.1268], ["O", "2f", 0.5, 0.714, 0.25], ["O", "4g", 0.1804, 0.1202, 0.6287], ["O", "4g", 0.3131, 0.32, 0.0265], ["O", "4g", 0.398, 0.1586, 0.3906]], "relaxed_in": "r²SCAN+U (U = 1 eV on Cr and 1 eV on V)", "starting_structure": "a guess, made by putting other elements into another crystal's structure, with its cell estimated from like compounds, by learned potentials and a fit to DFT's volumes"}, "ground_state": {"method": "r²SCAN+U", "program": "dft", "energy_above_hull_meV_per_atom": 15, "magnetic_order": "ferromagnetic", "kind_of_order_is_decided_in_this_method": false}, "notes_on_the_results": {"notes": ["Electrons, whose edge lies at Γ: 4.23 mₑ along b, 6.32 along c and 340 normal to the bc plane, with a harmonic mean of 7.54. Their density-of-states mass, that of one band with both spins which would hold as many carriers as all their valleys do, is 8.42 mₑ. At the edge's own wavevector, the next band of its spin lies 0.28 eV higher. Among the states within 0.1 eV of the edge, that vertical distance falls to zero. The other spin's edge lies at about the same level.", "Holes, whose edge lies at the zone-boundary point k = (0, 0.5, 0.5): 8.07 mₑ along c, 9.28 along b and 490 normal to the bc plane, with a harmonic mean of 12.8. Their density-of-states mass, that of one band with both spins which would hold as many carriers as all their valleys do, is 14.3 mₑ. Two bands of one spin meet at the edge, to within 5 meV. The other spin's edge lies about 1.07 eV lower.", "HSE06 puts the conduction bottom at zone-boundary point k = (0.5, 0.5, 0), so the electrons' masses may differ from these.", "The remaining notes are on the crystal's structure and ground state.", "The magnetic order is undecided, since the lowest states are too close to rank with confidence."], "on_the_method": {"known_error": "We have no test on magnets or on bands as narrow as its electrons' and holes', whose masses depend strongly on the functional and the U, and whose real carriers often hop as small polarons."}}, "run_times": {"this_property": ["r²SCAN+U single point with band energies, 7 runs (22 atoms, 128 k-points, spin-polarised): from 38 s (bands at 2 k-points) to 3.4 min (bands at 320 k-points) on 16 vCPUs (Intel Xeon), summing to 14 min.", "BoltzTraP2, band interpolation and Boltzmann transport (22 atoms, 12 bands, 722 irreducible k-points): 30 s on 4 vCPUs (AMD EPYC).", "Together these used 3.7 vCPU-hours."]}}